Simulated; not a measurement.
{"film": "amorphous In–Ga–Zn oxide (In:Ga:Zn = 4:2:3)", "defect": "one N in place of an O", "series": "N atoms in place of O in amorphous In–Ga–Zn oxide (In:Ga:Zn = 4:2:3), from site to site", "method": "Plane-wave PAW DFT in our DFT code, at the one k-point (¼, ¼, ¼) and at the film's own fixed lattice. r²SCAN found the structures, with the middle of a smooth cutoff at 330 eV in the searches and then at 540 eV. HSE06, DD-PBE0 and HISS are single points at those structures, at 510 eV. DD-PBE0 has 1/ε∞ = 0.267 of exact exchange, by the film's calculated ε∞, and HISS is a double range-separated hybrid. An even number of electrons was relaxed without spin, and then tested for a lower magnetic state in r²SCAN, but not in the hybrids. \"HSE06, relaxed\" is no single point, but has each structure converged again in HSE06. At each charge DFT relaxed starting structures about the site. Where a first round of those gave a form of the wanted sort, with an even number of electrons, a learned potential proposed more. The lowest form of that sort was taken, which needn't be the lowest in the cell. Where hops were searched, it then settled, step by step, into any lower minimum that it reaches with its charge kept, either over less than 0.2 eV or, if that minimum is no hop away, by a way no higher than its lowest hop. The film wasn't annealed about it. At −1 it's the ion N³⁻ at the chosen O's site, or within 2.5 Å of it. At 0 that N has one hole, and at +1 it's bonded to a neighbouring O, wherever the two then lie. A lone N with two holes, or one that is bonded to several O, wasn't searched. A single hole counts as trapped if two atoms have at least 0.45 of its spin in r²SCAN, by Hirshfeld's moments. r²SCAN tends to spread a hole, and to distort the film too little about it. It may find none where a hybrid would, and the hybrids' single points may bind one too weakly. That, or a missed form, would make the correlation energy U too low. A formation energy has the Fermi level at the same method's conduction edge, counts N from ½N₂ and O from ½O₂ at rest, and has Kumagai and Oba's correction for a charge's images. A level (q/q′) is the Fermi level at which those charges' lowest forms tie. Unless they say otherwise, levels are counted from the same method's conduction edge in the perfect cell, with its atoms at rest, so a positive one is in the band. The valence edge is that cell's highest filled level, and a level under it means that the holes would rather be in the band. Two charges' forms may lie at different places, and what is calculated from both then includes the energy of that move. The edges are from a 2×2×2 mesh through Γ. Electrons that spread over more than a quarter of the atoms are the band's, and give no value. Atoms' charges and spins, lengths and harmonic wavenumbers are r²SCAN's, the last with all but the defect's own atoms held. A free energy adds the ideal gases, those atoms' modes and an O₂'s spin states, less the chosen O's three modes for each O of the film that those atoms include or replace, and no other change in the film's vibrations or edges. To see whether the glass itself had relaxed, each of r²SCAN's forms was undone and relaxed, which can miss a gain. A form one hop away wasn't, and may include one. It's the end of a hop that was recorded, and others may end lower. In, Ga and Zn count as bonded to O, F or N within 2.65, 2.35 and 2.5 Å, and to Cl within 0.35 more. Two anions are bonded within 2.1 Å, or 2.3 with Cl. A metal's count of O leaves out an added O₂. Its bond to O is broken or made if it passes that length by 0.15 Å on both sides. Coordinates are in Å from the middle of the defect's anions, or from the O that has most of a lone hole, as are a form's distances to the chosen site and to other forms. The film's change leaves out any atom that is added or taken out, with its bonds.", "film's_making": "The film is modelled by 6 cubic, periodic and stoichiometric cells of 168 atoms, with no surface and no hydrogen of their own. A learned potential cooled each from a melt, at 10 K/ps from 1,900 to 700 K, at no pressure. 2 more of this film's cells were dropped for beginning to crystallise. r²SCAN relaxed the cells to zero pressure, though a cube keeps a shear stress of about 1 GPa, and aged them: it put a vacancy (neutral, and +2) or a proton at each O, or a hydride beside each metal atom, relaxed, undid that and relaxed again, and kept any form that was over 0.04 eV lower with no O–O or metal–metal bond. A wider search can still find lower ones. A sputtered or ALD film isn't made so, and its structure may differ.", "known_errors": "At 30 sites of ten such defects in three compositions, r²SCAN's search was repeated with up to twice the starts and other random shakes. Of their 55 forms, 51 kept their energy within 0.05 eV. The other four differed by 0.3 to 0.5 eV (20 to 35% of r²SCAN's mean gap), two each way, so a search can miss a lower form. In cells four times as large, relaxed again in r²SCAN at the lower cutoff and with no new search, 55 formation energies moved by 0.13 eV, and 39 levels by 0.12 (root mean squares; both about 9% of that gap). Those of charged added O, of two holes and of two trapped electrons moved by up to 0.5. At the same structures, 16 r²SCAN levels differed in VASP by 0.04 eV, and 47 formation energies by 0.08 (root mean squares; 3 and 6% of that gap). From each method's conduction edge, 27 two-electron levels of added O, and of N, F or Cl in an O's place, lay on average 0.60 eV higher in r²SCAN than in the RPA with G₀W₀'s edge, and 0.42 higher in HSE06 (20 and 14% of G₀W₀'s gap). DD-PBE0's and HISS's differed from the RPA's by 2 and 4% of it (root mean squares).", "lab_check": "No energy or level of this defect in an amorphous film was compared with a measurement, so those and their trends with composition are unchecked. In crystals, the enthalpies of making Zn₃N₂, GaN and InN from their metals' oxides and N₂, with O₂ given off, were compared with measured ones, at 298 K and with r²SCAN's harmonic modes. HSE06's were 8% too low (0.39 eV for each N; a root mean square), which misses our bar of 0.2 eV, DD-PBE0's 8%, r²SCAN's 6% and HISS's 3%. HSE06's changes between metals were off by 22% of the measured changes, within our bar of 50%. In crystalline ZnO, the (0/−1) level's depth under the conduction edge was compared with a measured optical threshold. HSE06's was 45% too shallow (0.95 eV), which misses our bar of 0.3 eV, r²SCAN's 72%, DD-PBE0's 30% and HISS's 27%, though a threshold can overstate a level's depth. There HSE06 puts most of the neutral form's hole on N, as is observed. The level's change between oxides is unchecked. HSE06's gap of amorphous InGaZnO₄ is 21% under measured ones, and DD-PBE0's and HISS's are 8 to 9% over.", "cell": {"atoms": "In32 Ga16 Zn24 O96", "side_Å": 12.83, "film's_density_g/cm³": 6.04}, "site": "cell 1, site 120 (InGaZn), an O that was chosen at random, apart from its cell's others", "that_O_in_the_perfect_film": {"its_metals_(and_how_many_O_each_has)": "Ga at 1.80 Å (4 O), Zn at 1.89 Å (4 O), In at 2.14 Å (5 O)", "Bader_charge_e": -1.31, "electron's_potential_energy_over_the_mean_at_O_eV": -0.11, "atoms_within_3.5_Å_of_it_xyz": "O 0.00 0.00 0.00; Ga -0.43 -1.73 -0.26; Zn -0.70 0.85 1.54; In -0.14 1.35 -1.65; O 1.44 2.29 -0.72; O 0.85 -2.51 -1.27; O 0.05 -0.23 2.96; O -0.67 -0.20 -2.90; O -0.43 -2.59 1.46; O -1.94 2.20 -0.95; In 2.88 1.13 0.23; O 2.79 -0.09 -1.50; O -2.78 0.34 1.50; O -2.02 -2.45 -0.85; Ga -3.20 1.13 -0.17; In 2.76 -2.02 -0.63; O -1.23 2.63 1.95"}, "cell's_gap_eV": {"r²SCAN": 1.17, "HSE06": 2.24, "DD-PBE0": 3.1, "HISS": 3.19, "HSE06, relaxed": 2.29}, "calculated_static_permittivity_in_the_correction": 13.1, "charges": [{"charge": "+1", "starting_structures": "33", "it_is": "N bonded to an O", "bonds": ["O–N at 1.532 Å"], "its_anions": [{"atom": "O", "its_metals_(and_how_many_O_each_has)": "Ga at 2.04 Å (5 O), In at 2.21 Å (6 O)", "Bader_charge_e": -0.9}, {"atom": "N", "its_metals_(and_how_many_O_each_has)": "Ga at 1.91 Å (3 O), Zn at 1.93 Å (3 O)", "Bader_charge_e": -0.9}], "from_the_chosen_site_Å": 1.77, "film's_change": {"furthest_move": "Zn by 1.08 Å", "move_over_0.5_Å": "2 Zn, 1 O and 1 In", "bonds_broken": "1 Ga–O and 3 Zn–O", "bonds_made": "2 In–O and 4 Zn–O"}, "atoms_within_3.5_Å_xyz": "O -0.09 -0.11 0.75; N 0.09 0.11 -0.75; Zn -0.64 1.88 -0.94; Ga -0.67 -1.39 -1.68; In 2.06 0.06 1.27; Ga -1.01 -1.71 1.63; O -0.67 -2.55 -0.17; O -3.10 0.50 -0.31; O 1.93 -1.93 1.86; In 2.60 1.42 -1.47; O 3.19 -0.50 -0.73; O 2.55 2.14 0.49; Ga -0.33 1.05 3.20; O -0.60 -0.79 3.24; O -1.56 3.07 0.14; O 0.92 2.57 -2.11", "its_own_atoms'_wavenumbers_cm⁻¹": [753, 661, 453, 372, 340, 263], "highest_filled_Kohn–Sham_level,_where_it's_over_the_valence_edge_and_lies_at_the_defect,_from_the_conduction_edge_eV": {"r²SCAN": -0.76, "HSE06": -1.7, "DD-PBE0": -2.54, "HISS": -2.58, "HSE06, relaxed": -1.64}, "formation_energy_eV": {"r²SCAN": 5.3, "HSE06": 5.62, "DD-PBE0": 6.04, "HISS": 6.46, "HSE06, relaxed": 5.64}, "of_which_the_images'_correction_in_r²SCAN_eV": 0.08, "to_add_for_a_free_energy_eV": {"against": "1 bar of N₂ and 0.2 bar of O₂"}}, {"charge": "0", "starting_structures": "8, of which 1 shared their charge with a band, or had no bond to hold it", "its_anions": [{"atom": "N", "its_metals_(and_how_many_O_each_has)": "Ga at 1.86 Å (3 O), Zn at 1.89 Å (3 O), In at 2.14 Å (4 O)", "Bader_charge_e": -1.17, "spin": 0.73}], "atoms_with_at_least_0.1_of_the_hole's_spin": [{"atom": "N", "its_metals_(and_how_many_O_each_has)": "Ga at 1.86 Å (3 O), Zn at 1.89 Å (3 O), In at 2.14 Å (4 O)", "Bader_charge_e": -1.17, "spin": 0.73, "is_the_defect's_own_atom": true}], "from_the_chosen_site_Å": 0.13, "film's_change": {"furthest_move": "O by 0.60 Å", "move_over_0.5_Å": "1 O"}, "atoms_within_3.5_Å_xyz": "N 0.00 0.00 0.00; Ga -0.37 -1.82 -0.19; Zn -0.58 0.78 1.62; In -0.03 1.25 -1.74; O -1.85 2.06 -0.96; O -0.59 -0.39 -2.88; O 1.83 2.09 -1.15; O 0.93 -2.63 -1.16; O 0.10 -0.33 3.03; O -2.68 0.22 1.55; O -0.37 -2.69 1.53; In 3.01 1.00 0.28; Ga -3.10 1.01 -0.13; O 2.98 -0.31 -1.37; O -1.94 -2.57 -0.79; O -1.18 2.54 2.01", "formation_energy_eV": {"r²SCAN": 4.75, "HSE06": 4.89, "DD-PBE0": 4.9, "HISS": 5.02, "HSE06, relaxed": 4.85}}, {"charge": "−1", "starting_structures": "24", "it_is": "a nitride ion", "its_anions": [{"atom": "N", "its_metals_(and_how_many_O_each_has)": "Ga at 1.88 Å (3 O), Zn at 1.90 Å (3 O), In at 2.15 Å (4 O), In at 2.33 Å (5 O)", "Bader_charge_e": -1.57}], "from_the_chosen_site_Å": 0.44, "film's_change": {"furthest_move": "O by 0.84 Å", "move_over_0.5_Å": "1 O", "bonds_made": "1 In–O"}, "atoms_within_3.5_Å_xyz": "N 0.00 0.00 0.00; Ga -0.68 -1.74 -0.22; Zn -0.99 0.74 1.45; In -0.53 1.18 -1.72; In 2.20 0.77 0.14; O 1.43 2.02 -1.45; O 0.51 -2.71 -1.23; O -0.40 -0.35 2.97; O -1.07 -0.43 -2.93; O -0.77 -2.70 1.48; O 2.80 -0.49 -1.49; O -2.35 2.02 -1.02; O 2.90 -1.07 1.21; In 2.42 -2.34 -0.56; O -3.13 0.16 1.45", "its_own_atoms'_wavenumbers_cm⁻¹": [643, 595, 439], "highest_filled_Kohn–Sham_level,_where_it's_over_the_valence_edge_and_lies_at_the_defect,_from_the_conduction_edge_eV": {"HSE06": -1.87, "DD-PBE0": -2.71, "HISS": -2.7, "HSE06, relaxed": -1.89}, "formation_energy_eV": {"r²SCAN": 3.94, "HSE06": 3.82, "DD-PBE0": 3.49, "HISS": 3.75, "HSE06, relaxed": 3.8}, "of_which_the_images'_correction_in_r²SCAN_eV": 0.1, "to_add_for_a_free_energy_eV": {"against": "1 bar of N₂ and 0.2 bar of O₂", "100 °C": -0.05}}], "between_the_charges'_forms_in_r²SCAN_Å": {"+1 and 0": 1.9, "+1 and −1": 1.8, "0 and −1": 0.5}, "levels_from_the_conduction_edge_eV": {"(+1/−1)": {"r²SCAN": -0.68, "HSE06": -0.9, "DD-PBE0": -1.27, "HISS": -1.36, "HSE06, relaxed": -0.92}, "(+1/0)": {"r²SCAN": -0.55, "HSE06": -0.73, "DD-PBE0": -1.13, "HISS": -1.45, "HSE06, relaxed": -0.78}, "(0/−1)": {"r²SCAN": -0.81, "HSE06": -1.07, "DD-PBE0": -1.41, "HISS": -1.27, "HSE06, relaxed": -1.05}}, "those_levels_over_the_valence_edge_eV": {"(+1/−1)": {"r²SCAN": 0.49, "HSE06": 1.34, "DD-PBE0": 1.82, "HISS": 1.83, "HSE06, relaxed": 1.38}, "(+1/0)": {"r²SCAN": 0.62, "HSE06": 1.51, "DD-PBE0": 1.96, "HISS": 1.74, "HSE06, relaxed": 1.51}, "(0/−1)": {"r²SCAN": 0.36, "HSE06": 1.17, "DD-PBE0": 1.68, "HISS": 1.92, "HSE06, relaxed": 1.24}}, "correlation_energy_U,_the_second_electron's_level_less_the_first's_eV": {"r²SCAN": -0.26, "HSE06": -0.34, "DD-PBE0": -0.28, "HISS": 0.18, "HSE06, relaxed": -0.27}, "stablest_of_these_charges_at_the_conduction_edge,_before_any_hop": {"r²SCAN": "−1", "HSE06": "−1", "DD-PBE0": "−1", "HISS": "−1", "HSE06, relaxed": "−1"}, "those_methods_agree_on_it": true, "formation_energy_of_this_site's_bare_vacancy,_before_any_settling_elsewhere,_by_charge_eV": {"+2": {"r²SCAN": 3.08, "HSE06": 3.57, "DD-PBE0": 4.36, "HISS": 4.93}, "0": {"r²SCAN": 3.57, "HSE06": 3.45, "DD-PBE0": 3.51, "HISS": 4.0, "HSE06, relaxed": 3.44}}, "energy_of_filling_it_from_½N₂,_with_electrons_at_the_conduction_edge_eV": {"from charge 0 to −1": {"r²SCAN": 0.37, "HSE06": 0.37, "DD-PBE0": -0.02, "HISS": -0.26, "HSE06, relaxed": 0.36}, "from charge +2 to −1": {"r²SCAN": 0.86, "HSE06": 0.25, "DD-PBE0": -0.87, "HISS": -1.18}}, "note_on_the_runs": "A run of rough relaxations has up to four, with the time of all and the steps of the longest.", "run_times": ["rough r²SCAN relaxations of a search, in our DFT code, 33 runs (168 atoms): 84 to 3,000 s each on 4 vCPUs (AMD EPYC, Intel Xeon).", "relaxations with a learned potential, and not DFT, 2 runs (168 atoms): 6 to 7 s each on one shared H100.", "r²SCAN relaxation and single point, in our DFT code, 4 runs (168 atoms): 308 to 536 s each on 8 vCPUs (AMD EPYC, AMD EPYC 9755, Intel Xeon).", "single points in HSE06, DD-PBE0, HISS, with the search for lower states, in our DFT code, 3 runs (168 atoms): 39 to 114 s each on one H100.", "HSE06 relaxation and single point, in our DFT code, 3 runs (168 atoms): 25 to 45 s each on one H100.", "r²SCAN force constants by finite differences, in our DFT code, 3 runs (168 atoms): 205 to 641 s each on 8 vCPUs (AMD EPYC, AMD EPYC 9755, Intel Xeon).", "the molecule N₂ in each method, with its modes, in our DFT code (2 atoms): 489 s on 8 vCPUs (Intel Xeon).", "the molecule O₂ in each method, in our DFT code (2 atoms): 291 s on 8 vCPUs (AMD EPYC).", "rough r²SCAN relaxations of a search, in our DFT code (168 atoms): 52 s on 8 vCPUs (AMD EPYC).", "r²SCAN relaxation and single point, in our DFT code (168 atoms): 16 s on one H200.", "single points in HSE06, DD-PBE0, HISS, with the search for lower states, in our DFT code (168 atoms): 43 s on one H200.", "HSE06 relaxation and single point, in our DFT code (168 atoms): 34 s on one H200.", "single points in r²SCAN, HSE06, DD-PBE0, HISS, with the search for lower states, in our DFT code (168 atoms): 123 s on one H200.", "single points in HSE06, with the search for lower states, in our DFT code (168 atoms): 40 s on one H200."]}